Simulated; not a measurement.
{"formula": "MgHf5N6", "space_group": "C2/m", "property": "band gap", "method": {"name": "HSE06, without phonons or spin–orbit coupling", "program": "dft", "known_error": "In our tests HSE06 closed several narrow gaps, of up to 0.3 eV, and an optical one of 0.75 eV. A zero can also be false where the real crystal has a lower symmetry."}, "notes": ["The calculation keeps the crystal's symmetry, so it could miss a gap that needs orbitals or charges to order, or atoms to pair."], "values": {"band_gap_eV": 0.0}, "structure": {"cell": {"a": 5.507, "b": 9.549, "c": 5.511, "beta": 109.57}, "sites": [["Mg", "2a", 0, 0, 0], ["Hf", "2d", 0, 0.5, 0.5], ["Hf", "4g", 0, 0.3342, 0], ["Hf", "4h", 0, 0.1628, 0.5], ["N", "4i", 0.2468, 0, 0.7559], ["N", "8j", 0.2481, 0.1651, 0.2501]], "relaxed_in": "r²SCAN", "starting_structure": "a calculated one from the Alexandria database"}, "ground_state": {"method": "r²SCAN", "program": "dft", "energy_above_hull_meV_per_atom": 22, "band_gap_eV": 0.0, "band_gap_with_spin_orbit_eV": 0.0, "magnetic_order": "none"}, "run_times": {"this_property": ["HSE06 single point with band energies (12 atoms, 5×5×5 k-mesh, bands at 9 k-points): 4.0 min on 16 vCPUs (AMD EPYC)."]}}